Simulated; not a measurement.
{"formula": "Y2Ag4Zn3", "space_group": "Fmmm", "property": "relaxed structure and formation energy", "method": {"name": "r²SCAN", "program": "dft", "known_error": "On alloys and other crystals with few anions or none in our tests, it missed measured formation enthalpies by 0.05 eV per atom and volumes by 1.5% on average. Its competing phases and elements may have used any of our builds. Put on one zero, their energies agreed within 0.13 meV per atom in nine of ten, but about one magnetic run in fifty ended in another state."}, "notes": ["A learned potential took the relaxation's first steps, and DFT finished it. No distortion of lower symmetry was looked for, except any that an order of spins or orbitals brings, so the crystal may be unstable against one.", "The hull is built from a list of measured and predicted phases of these elements, in the same method. Most of those were relaxed by a learned potential and then loosely by DFT, which in a few left the potential's cell as it was.", "In our tests the cohesive energies of 22 transition metals missed by 0.4 eV per atom on average, and a compound carries its elements' errors in proportion.", "The states at the Fermi level are averaged over about 0.1 eV.", "A label such as Zn1 counts that element's sites, in the structure's order.", "The formation energy is relative to hcp Y (ferromagnetic in r²SCAN, unlike the real metal; the moments lower that metal by about 40 meV per Y atom), fcc Ag and hcp Zn.", "Our list of phases has no other structure of this formula, so none was compared."], "caution": "Some of these results are doubtful; see the notes after them.", "structure": {"cell": {"a": 5.214, "b": 9.2, "c": 13.926}, "sites": [["Y", "8i", 0, 0, 0.3697], ["Ag", "16m", 0, 0.1616, 0.1712], ["Zn", "4a", 0, 0, 0], ["Zn", "8e", 0.25, 0.25, 0]], "relaxed_in": "r²SCAN", "before_relaxation": {"source": "a calculated one from the Alexandria database", "space_group": "Fmmm", "cell": {"a": 5.27, "b": 9.257, "c": 14.098}, "sites": [["Y", "8i", 0, 0, 0.3696], ["Ag", "16m", 0, 0.1611, 0.1713], ["Zn", "4a", 0, 0, 0], ["Zn", "8e", 0.25, 0.25, 0]]}}, "values": {"formation_energy_eV_per_atom": -0.334, "energy_above_hull_meV_per_atom": 0, "cohesive_energy_eV_per_atom": 3.02, "band_gap_eV": 0.0, "states_at_fermi_level_per_eV_per_atom": 0.5, "unenhanced_sommerfeld_coefficient_mJ_per_K2_per_mol_of_atoms": 1.17, "density_g_per_cm3": 8.01, "volume_Å3_per_atom": 18.56, "magnetic_order": "none", "dimensions_of_bonding": 3, "is_polar": false, "nearest_neighbours_Å": {"Zn–Zn": 2.61, "Ag–Ag": 2.73, "Y–Ag": 3.05}, "neighbours": {"Y": "8 Ag (4 at 3.05, 2 at 3.14 and 2 at 3.16 Å), 6 Zn (2 at 3.18 and 4 at 3.21 Å) and 1 Y at 3.63 Å", "Ag": "6 Ag at 2.73 to 3.41 Å, 3 Zn (1 at 2.81 and 2 at 2.84 Å) and 4 Y (2 at 3.05, 1 at 3.14 and 1 at 3.16 Å)", "Zn1": "4 Zn at 2.64 Å, 4 Ag at 2.81 Å and 4 Y at 3.18 Å [icosahedron]", "Zn2": "4 Zn (2 at 2.61 and 2 at 2.64 Å), 4 Ag at 2.84 Å and 4 Y at 3.21 Å [icosahedron]"}, "lowest_mixture_of_other_formulas": [{"formula": "Y14Ag51", "space_group": "P-6", "share_of_atoms": 0.484, "formation_energy_eV_per_atom": -0.239, "structure_is_from": "the Materials Project"}, {"formula": "Y3Ag2Zn9", "space_group": "Immm", "share_of_atoms": 0.454, "formation_energy_eV_per_atom": -0.357, "structure_is_from": "Alexandria"}, {"formula": "YZn2", "space_group": "Imma", "share_of_atoms": 0.062, "formation_energy_eV_per_atom": -0.453, "structure_is_by_analogy": true}], "energy_above_that_mixture_meV_per_atom": -27}, "notes_on_the_results": {"notes": ["In a separate calculation of its elastic constants at 0 K, a strain lowered the structure's energy, so it came out mechanically unstable. These values are for it undistorted.", "The relaxed crystal is itself among the listed phases, one from Alexandria.", "No lower state came from starting with parallel or opposed spins."]}, "run_times": {"relaxation_and_ground_state": ["The learned potential PET-MAD, first guess at the structure, which DFT may not use (9 atoms): 10 s on 4 vCPUs (Intel Xeon).", "r²SCAN single point, 7 runs (9 atoms): from 13 s (240 k-points, light settings) to 35 s (600 k-points) on 4 vCPUs (AMD EPYC), summing to 2.8 min.", "r²SCAN single point, 4 runs (18 atoms, 120 k-points, spin-polarised, light settings): 11 to 14 s each on 16 vCPUs (AMD EPYC), summing to 51 s.", "r²SCAN relaxation, 2 runs (9 atoms, 4 steps): 9 s (240 k-points) and 13 s (600 k-points) on 16 vCPUs (AMD EPYC).", "r²SCAN single point with band energies (9 atoms, 320 k-points, bands at 258 k-points): 18 s on 16 vCPUs (AMD EPYC).", "Together these used 36 vCPU-minutes."]}}